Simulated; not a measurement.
{"formula": "Zr3SnC", "space_group": "Cmcm", "property": "orbital make-up of the electronic states", "method": {"name": "r²SCAN, with Löwdin's projections of the states", "program": "our DFT code", "known_error": "In our tests on 61 crystals, our DFT code and VASP agreed within 0.05 eV on a centre and 1 point on a share nine times in ten, but another choice of orbitals often changes a share by 10 to 60% of itself, and typically moves a centre by 0.1 eV, or by 0.3 for an early metal's d and 0.7 for a metal's p."}, "notes": ["Our DFT code projects the states on free atoms' orbitals, made orthogonal by Löwdin's method, and our own script averages over energy, so counts and shares are approximate.", "A shell's centre is the mean energy of the middle 80% of its filled states, over all its element's atoms, and its marks are the means around their 10% and 90% points. Its count includes its share of the bonds, so a formally empty shell has one too.", "Energies are from the Fermi level, and states are counted down to −17 eV. A shell may have gaps between its marks, so its centre is a mean and needn't be a level. Weight in a distant band can pull a mark far out, and the centre too.", "Densities of states are of both spins, and are converged to about 5%, except beside narrow peaks and in dips. Those at the Fermi level are averaged over about 0.1 eV, so beside a steep edge they take in its tail.", "The rest of the states lies in shells that aren't named, such as most elements' outer s, or in no orbital, as between the atoms. Most metals' empty p shells aren't projected on, so their neighbours' counts and shares take in part of that weight.", "These states are calculated without spin–orbit coupling, which would split Sn 5p."], "values": {"filled_shells": {"Zr 4d": {"electrons_per_atom": 3.0, "centre_eV": -2.09, "lower_mark_eV": null, "upper_mark_eV": -0.4}, "Sn 5s": {"electrons_per_atom": 1.3, "centre_eV": -7.99, "lower_mark_eV": -8.8, "upper_mark_eV": -5.2}, "Sn 5p": {"electrons_per_atom": 3.0, "centre_eV": -2.71, "lower_mark_eV": -4.7, "upper_mark_eV": -1.3}, "C 2p": {"electrons_per_atom": 3.3, "centre_eV": -3.18, "lower_mark_eV": -4.4, "upper_mark_eV": -2.1}}, "states_at_the_fermi_level_per_eV_per_atom": 0.48, "mean_states_per_eV_per_atom_in_ranges_from_the_fermi_level": {"−1.5 to 0 eV": 0.62, "−0.3 to 0 eV": 0.55, "0 to 0.3 eV": 0.47, "0 to 1.5 eV": 0.52}, "shares_at_the_fermi_level_percent": {"Zr 4d": 86, "Sn 5p": 6, "C 2p": 3, "the rest": 5}, "states_at_the_fermi_level_per_eV_per_atom_of_its_element": {"Zr 4d": 0.69, "Sn 5s": 0.011, "Sn 5p": 0.14, "C 2p": 0.061}}, "structure": {"cell": {"a": 3.459, "b": 11.978, "c": 9.185}, "sites": [["Zr", "4c", 0, 0.0403, 0.25], ["Zr", "8f", 0, 0.3772, 0.0422], ["Sn", "4c", 0, 0.7471, 0.25], ["C", "4a", 0, 0, 0]], "relaxed_in": "r²SCAN", "starting_structure": "a calculated one from the Open Quantum Materials Database"}, "ground_state": {"method": "r²SCAN", "program": "our DFT code", "energy_above_hull_meV_per_atom": 0, "magnetic_order": "none"}, "notes_on_the_results": {"notes": ["Part of Zr 4d lies far down, among the s bands, which pull its lower mark down to −6.1 eV, so that isn't given as a value.", "Within 1.5 eV of the Fermi level the density of states, per eV and atom and averaged over about 0.1 eV, is highest (0.90) at −0.75 eV. It stays above half of that from −1.13 to +0.83 eV. Within 1.5 eV of the Fermi level it is lowest (0.37) at −1.15 eV."]}, "run_times": {"this_property": ["Our DFT code, r²SCAN single point with density of states (10 atoms, 484 k-points, 2,800-point k-mesh for the density of states): 38 s on 16 vCPUs (AMD EPYC)."]}}